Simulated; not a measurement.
{"material": "amorphous SiO₂/largely crystalline HfO₂ with an oxide layer of 50% Dy and 50% Lu", "family": "dipole layers between amorphous silica and largely crystalline hafnia", "design": {"dopant": "Lu", "codopant": "Dy", "share": 50}, "added_cations_1e14_per_cm2": {"Dy": 3.63, "Lu": 3.63}, "method": "Learned potentials made this structure. NEP89 quenched the two films, and PET-MAD relaxed them, and then, with every mass set to 25 u, melted the middle of the stack at 5000 K, held it at 3200 K for 4.5 ps, cooled it to 1400 K in 9 ps and then to 100 K, and relaxed it. r²SCAN in our DFT code at 500 eV (PAW, Γ point, dipole correction) then relaxed it for up to 12 steps, towards 0.12 eV/Å. Atoms tagged 0 stayed where the potentials put them, and those tagged 2 moved as one body. The undoped stacks' and crystalline oxides' values were calculated beforehand in our DFT code, with the same PAW files. A threshold shift is the vacuum step of a blank, which is the same stack with a layer of HfO₂, less this stack's. The learned potential is poor for open 4f shells, so it melted Y in place of Dy, and only the DFT relaxation tells the two apart. There Dy is trivalent, with its 4f electrons held in the core, so their levels are left out of the gap.", "check_against_measurements": "This method missed its check: for six elements, differences between mean shifts were 0.32 V off, where 0.25 was allowed and predicting no change gives 0.44. That supports a large change's direction, and not its size. The other quantities are unchecked. Measured with Dy alone, in other stacks: about −0.25 V from a 1 nm cap, of which an unknown share reached the interface (Van Elshocht et al., Journal of Vacuum Science and Technology B 27, 209, 2009). No measured shift was compared for Lu.", "limits": "There is no silicon channel, gate metal or fixed charge, and the layer was put at the interface by hand. The potentials have no explicit long-range electrostatics. PET-MAD's energies favour large dipoles more than r²SCAN's do, so it probably exaggerates differences between layers. The slab's free faces can set its gap. The melt's height is fixed by an assumed volume for each oxide, which the added thickness mostly repeats.", "note": "This is one small glass. Its step scatters from glass to glass by 0.6 to 1.2 V, depending on the layer, so only the mean of many is a prediction. A state's shares are as our DFT code divides it among the atoms, and another division would give other shares.", "caution": "Some of these results are doubtful; see the notes after them.", "zero_of_the_shifts": "The blank only adds HfO₂ to HfO₂, which should shift nothing, yet its vacuum step lies 0.26 ± 0.05 V from that of the stack with no layer, for an unknown cause. So the zero of these shifts is unsure by about that much, and those from the blank were mostly more negative than the measured ones.", "threshold_shift_of_all_cells_V": {"mean": -0.386, "standard_error": 0.072, "cells": 128, "mean_from_the_stack_with_no_layer": -0.121}, "r2SCAN": {"vacuum_step_hafnia_less_silica_eV": -0.635, "slab_gap_eV": 4.046, "highest_filled_state_shares": {"O": 0.96, "Si": 0.0, "Hf": 0.04, "Lu": 0.0, "Dy": 0.0}, "lowest_empty_state_shares": {"O": 0.4, "Si": 0.01, "Hf": 0.55, "Lu": 0.03, "Dy": 0.01}, "threshold_shift_V": -0.973, "largest_force_left_eV_per_angstrom": 0.111, "dopants": {"Dy": {"effective_coordination_number": 5.35, "oxygen_bond_angstrom": 2.273, "share_of_its_oxygens_on_Si": 0.53, "share_of_its_oxygens_on_Hf": 0.47}, "Lu": {"effective_coordination_number": 5.5, "oxygen_bond_angstrom": 2.219, "share_of_its_oxygens_on_Si": 0.41, "share_of_its_oxygens_on_Hf": 0.73}}, "Si_O_Si_bridges": 41, "oxygens_on_one_Si": 14, "O_O_bonds": 0}, "structure_from_the_learned_potentials": {"cell_angstrom": [10.5, 10.5, 29.0], "elements": "O O O Si O Si O Si O O O Si Si O Si O Si O O Si O O O Si Si O O O Si Si O Si O Si O Si O Si O Si O O Si O Si O O O O Si O O O O O O O O O O Si O Si O Si O O O O O Si O Hf Hf O Hf O O O O O O Hf O Hf Hf O Hf O Hf O O O O O Hf Hf Hf O O Hf O Hf O O O O Hf Hf O O O Hf O O O Hf O O Hf O O O Hf O O O O O O Hf O Hf O O O Hf O O Hf O O Hf O O O O O O Lu Lu O O Lu Lu O Dy Dy O O Dy O O Dy", "tags": "11101001101000111110100100000011100101010110010010110101001111001000111022211212212212111122111211121212112121212212112221222121211121221212122111111111111111111111", "positions_angstrom": [[2.712, 5.84, 9.937], [2.269, 2.926, 10.053], [4.567, 0.379, 9.769], [3.048, 6.274, 8.428], [9.228, 4.853, 12.527], [3.704, 4.766, 5.963], [3.866, 1.414, 7.473], [1.911, 2.822, 11.769], [4.201, 9.246, 16.362], [5.513, 8.206, 5.348], [7.687, 3.876, 15.043], [8.765, 9.824, 6.281], [5.03, 0.634, 8.29], [2.208, 0.648, 5.524], [3.429, 0.196, 10.864], [2.369, 4.348, 12.169], [5.653, 7.857, 8.725], [7.719, 7.947, 15.383], [8.355, 1.459, 9.853], [8.962, 6.721, 6.472], [6.361, 8.456, 9.927], [8.94, 5.704, 7.751], [10.147, 10.12, 5.436], [2.787, 5.798, 11.55], [7.987, 1.631, 8.267], [7.657, 6.452, 5.501], [0.04, 3.918, 8.909], [5.44, 9.821, 7.398], [5.764, 9.775, 5.791], [8.961, 4.293, 8.548], [0.475, 8.726, 13.897], [5.645, 10.218, 12.744], [0.457, 1.267, 8.976], [3.611, 1.467, 5.873], [2.461, 5.691, 5.36], [7.24, 7.655, 13.811], [8.666, 0.412, 7.47], [8.14, 1.116, 11.432], [1.766, 6.825, 7.606], [0.815, 10.174, 9.108], [6.324, 6.992, 7.545], [8.201, 4.378, 9.99], [5.472, 5.252, 13.019], [6.371, 1.542, 8.34], [6.106, 6.777, 5.94], [6.64, 0.477, 11.747], [8.414, 3.063, 7.618], [5.112, 5.533, 5.537], [3.042, 1.49, 11.807], [1.471, 6.856, 5.998], [6.262, 8.998, 13.633], [10.288, 9.191, 9.79], [4.819, 0.511, 5.196], [6.246, 6.389, 13.899], [8.879, 8.308, 6.877], [4.179, 9.826, 12.065], [3.632, 4.993, 7.583], [3.628, 3.132, 5.55], [2.138, 10.081, 10.149], [9.22, 0.178, 12.119], [0.663, 9.266, 15.415], [9.858, 9.668, 16.317], [1.202, 9.896, 5.943], [1.726, 8.403, 5.463], [8.065, 4.218, 11.621], [1.096, 9.805, 7.547], [4.09, 7.516, 8.626], [7.354, 10.024, 5.464], [6.545, 4.66, 11.957], [0.29, 2.654, 11.291], [0.72, 2.687, 9.683], [10.402, 6.494, 5.73], [4.121, 9.44, 23.37], [9.378, 9.436, 23.382], [5.268, 0.687, 23.804], [3.234, 0.519, 17.073], [1.655, 4.19, 20.148], [0.341, 2.435, 21.986], [9.08, 0.618, 18.97], [5.593, 5.939, 21.985], [5.264, 4.19, 23.799], [9.338, 5.758, 16.988], [4.117, 5.937, 23.369], [8.124, 2.436, 21.799], [8.465, 2.5, 19.725], [1.459, 0.687, 22.268], [10.115, 3.225, 18.852], [0.504, 4.504, 17.085], [1.464, 2.41, 13.406], [0.864, 9.303, 19.407], [0.344, 9.437, 21.987], [8.119, 5.939, 21.798], [1.186, 0.61, 20.205], [7.221, 9.097, 17.764], [6.981, 4.066, 19.936], [1.454, 7.686, 22.264], [5.95, 6.026, 19.412], [1.637, 2.332, 19.182], [6.727, 7.777, 20.15], [2.828, 0.692, 23.743], [9.42, 1.177, 16.986], [0.021, 7.682, 23.797], [2.73, 5.79, 19.654], [5.263, 7.688, 23.801], [3.512, 2.037, 15.606], [6.826, 0.871, 20.072], [8.082, 0.688, 23.761], [3.108, 7.663, 17.06], [4.118, 2.437, 23.372], [2.319, 9.317, 18.097], [2.866, 5.934, 21.78], [8.14, 2.612, 12.169], [1.455, 4.185, 22.265], [2.872, 9.448, 21.782], [4.434, 4.626, 19.535], [5.599, 9.44, 21.99], [7.649, 4.425, 16.861], [4.262, 6.992, 18.645], [2.824, 4.189, 23.738], [9.376, 2.433, 23.382], [0.339, 5.934, 21.982], [3.486, 1.582, 18.811], [8.078, 7.688, 23.755], [6.709, 4.188, 22.281], [0.02, 4.184, 23.8], [9.909, 2.962, 16.155], [2.871, 2.435, 21.781], [0.999, 1.104, 17.625], [2.824, 7.689, 23.733], [2.174, 3.532, 17.519], [7.748, 9.57, 19.637], [9.498, 8.489, 18.923], [9.373, 5.934, 23.381], [5.19, 0.69, 13.986], [8.078, 4.187, 23.755], [8.127, 9.445, 21.799], [8.601, 7.689, 17.186], [0.025, 0.684, 23.802], [1.588, 7.615, 20.152], [6.713, 0.689, 22.284], [3.352, 6.475, 15.43], [5.598, 2.438, 21.991], [6.708, 7.688, 22.282], [5.575, 3.923, 16.915], [1.204, 7.89, 16.111], [4.298, 5.997, 12.155], [8.388, 7.648, 12.747], [7.055, 6.273, 17.762], [7.799, 0.9, 15.716], [2.906, 0.975, 13.942], [1.541, 6.707, 14.287], [5.343, 1.012, 17.073], [1.772, 6.881, 12.197], [6.283, 9.823, 15.976], [5.388, 2.581, 18.742], [1.037, 4.821, 15.156], [6.045, 2.362, 15.202], [9.998, 8.704, 11.857], [1.808, 6.064, 17.862], [7.692, 2.629, 17.846], [9.914, 3.312, 13.832], [4.891, 4.098, 14.027], [1.845, 10.384, 15.4], [3.491, 4.28, 15.815]]}, "structure_after_r2SCAN": {"cell_angstrom": [10.5, 10.5, 29.0], "elements": "O O O Si O Si O Si O O O Si Si O Si O Si O O Si O O O Si Si O O O Si Si O Si O Si O Si O Si O Si O O Si O Si O O O O Si O O O O O O O O O O Si O Si O Si O O O O O Si O Hf Hf O Hf O O O O O O Hf O Hf Hf O Hf O Hf O O O O O Hf Hf Hf O O Hf O Hf O O O O Hf Hf O O O Hf O O O Hf O O Hf O O O Hf O O O O O O Hf O Hf O O O Hf O O Hf O O Hf O O O O O O Lu Lu O O Lu Lu O Dy Dy O O Dy O O Dy", "tags": "11101001101000111110100100000011100101010110010010110101001111001000111022211212212212111122111211121212112121212212112221222121211121221212122111111111111111111111", "positions_angstrom": [[2.683, 5.812, 9.902], [2.272, 2.988, 10.021], [4.521, 0.341, 9.738], [3.048, 6.274, 8.428], [9.211, 4.902, 12.435], [3.704, 4.766, 5.963], [3.866, 1.414, 7.473], [1.933, 2.875, 11.731], [4.222, 9.349, 16.15], [5.513, 8.206, 5.348], [7.667, 3.984, 14.901], [8.765, 9.824, 6.281], [5.03, 0.634, 8.29], [2.208, 0.648, 5.524], [3.389, 0.199, 10.836], [2.322, 4.42, 12.139], [5.65, 7.878, 8.708], [7.764, 8.005, 15.221], [8.396, 1.486, 9.834], [8.962, 6.721, 6.472], [6.348, 8.512, 9.896], [8.94, 5.704, 7.751], [10.147, 10.12, 5.436], [2.763, 5.854, 11.504], [7.987, 1.631, 8.267], [7.657, 6.452, 5.501], [0.04, 3.918, 8.909], [5.44, 9.821, 7.398], [5.764, 9.775, 5.791], [8.961, 4.293, 8.548], [0.476, 8.814, 13.785], [5.65, 10.257, 12.642], [0.49, 1.297, 8.944], [3.611, 1.467, 5.873], [2.461, 5.691, 5.36], [7.236, 7.688, 13.681], [8.666, 0.412, 7.47], [8.136, 1.153, 11.405], [1.766, 6.825, 7.606], [0.785, 10.2, 9.089], [6.324, 6.992, 7.545], [8.167, 4.388, 9.953], [5.45, 5.3, 12.939], [6.371, 1.542, 8.34], [6.106, 6.777, 5.94], [6.632, 0.501, 11.624], [8.414, 3.063, 7.618], [5.112, 5.533, 5.537], [3.063, 1.538, 11.724], [1.471, 6.856, 5.998], [6.257, 9.027, 13.51], [10.198, 9.257, 9.721], [4.819, 0.511, 5.196], [6.233, 6.434, 13.807], [8.879, 8.308, 6.877], [4.153, 9.854, 12.038], [3.632, 4.993, 7.583], [3.628, 3.132, 5.55], [2.078, 10.074, 10.171], [9.208, 0.226, 12.118], [0.665, 9.368, 15.295], [9.859, 9.772, 16.181], [1.202, 9.896, 5.943], [1.726, 8.403, 5.463], [8.03, 4.251, 11.578], [1.096, 9.805, 7.547], [4.09, 7.516, 8.626], [7.354, 10.024, 5.464], [6.506, 4.696, 11.873], [0.302, 2.67, 11.278], [0.73, 2.703, 9.674], [10.402, 6.494, 5.73], [4.085, 9.589, 23.149], [9.342, 9.584, 23.161], [5.232, 0.836, 23.583], [3.293, 0.612, 16.944], [1.613, 4.341, 19.926], [0.306, 2.584, 21.764], [9.073, 0.734, 18.82], [5.558, 6.088, 21.764], [5.228, 4.339, 23.578], [9.338, 5.854, 16.845], [4.081, 6.086, 23.148], [8.088, 2.584, 21.578], [8.467, 2.626, 19.53], [1.423, 0.836, 22.046], [10.111, 3.326, 18.64], [0.488, 4.585, 16.907], [1.521, 2.454, 13.352], [0.855, 9.471, 19.162], [0.309, 9.586, 21.766], [8.083, 6.088, 21.577], [1.188, 0.74, 20.008], [7.194, 9.177, 17.581], [6.969, 4.204, 19.732], [1.418, 7.835, 22.042], [5.936, 6.139, 19.229], [1.647, 2.457, 19.008], [6.702, 7.902, 19.945], [2.792, 0.841, 23.521], [9.411, 1.284, 16.832], [-0.015, 7.83, 23.576], [2.716, 5.925, 19.45], [5.228, 7.836, 23.579], [3.584, 2.132, 15.487], [6.791, 1.021, 19.856], [8.046, 0.836, 23.539], [3.146, 7.781, 16.88], [4.083, 2.586, 23.15], [2.383, 9.432, 17.933], [2.831, 6.083, 21.559], [8.107, 2.651, 12.122], [1.419, 4.334, 22.043], [2.837, 9.597, 21.561], [4.404, 4.736, 19.341], [5.563, 9.589, 21.769], [7.646, 4.537, 16.699], [4.264, 7.112, 18.468], [2.788, 4.337, 23.517], [9.34, 2.582, 23.16], [0.303, 6.083, 21.76], [3.496, 1.698, 18.659], [8.043, 7.837, 23.534], [6.673, 4.337, 22.06], [-0.015, 4.333, 23.578], [9.909, 3.046, 15.972], [2.836, 2.584, 21.56], [0.974, 1.17, 17.495], [2.789, 7.838, 23.511], [2.143, 3.574, 17.32], [7.724, 9.694, 19.432], [9.471, 8.617, 18.747], [9.337, 6.082, 23.16], [5.254, 0.75, 13.879], [8.042, 4.335, 23.534], [8.092, 9.594, 21.578], [8.59, 7.772, 17.037], [-0.011, 0.833, 23.581], [1.55, 7.767, 19.915], [6.678, 0.837, 22.063], [3.377, 6.573, 15.261], [5.562, 2.586, 21.77], [6.673, 7.837, 22.061], [5.571, 4.012, 16.787], [1.217, 7.997, 15.996], [4.278, 6.05, 12.08], [8.352, 7.665, 12.586], [7.033, 6.384, 17.578], [7.808, 0.989, 15.557], [2.972, 1.023, 13.857], [1.549, 6.789, 14.178], [5.379, 1.085, 16.951], [1.753, 6.97, 12.084], [6.309, 9.911, 15.783], [5.404, 2.66, 18.621], [0.999, 4.904, 14.989], [6.049, 2.449, 15.101], [9.979, 8.751, 11.787], [1.878, 6.11, 17.619], [7.71, 2.729, 17.658], [9.991, 3.379, 13.7], [4.867, 4.148, 13.933], [1.847, 10.48, 15.284], [3.524, 4.383, 15.746]]}, "notes_on_the_results": {"known_limit": "Where our DFT code holds a lanthanide's 4f shell in the core, it uses pslibrary's PAW files with an added f projector. That projector was set by agreement with VASP, so a repeat in VASP isn't wholly independent. "}, "run_times": ["melt and quench of 2 cells with the learned potential PET-MAD, 64 runs (164 atoms): 3,044 to 5,144 s each on 4 vCPUs (AMD EPYC).", "r²SCAN relaxation in our DFT code, 128 runs (164 atoms): 127 to 1,263 s each on 16 vCPUs (AMD EPYC, Intel Xeon).", "HSE06 single point in our DFT code, 4 runs (164 atoms): 567 to 900 s each on 16 vCPUs (AMD EPYC)."]}